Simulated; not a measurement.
{"formula": "AuICl2", "space_group": "Pnma", "property": "Bader charges", "method": {"name": "r²SCAN+rVV10, with Bader's analysis of the density", "program": "our DFT code", "known_error": "In our tests on over 100 crystals, our DFT code's and VASP's mean charges of an element differed by 0.01 e in the median, and by about 0.3 e at most, in perchlorates, where our DFT code's match a calculation with all the electrons."}, "notes": ["A Bader charge is not an oxidation state: in a salt it's usually smaller, and in an alloy it also counts how the atoms share the space.", "Our own script averages the atoms' charges, and gives any maximum of the density on a bond between two like atoms of a non-metal or metalloid to those atoms.", "The values leave out spin–orbit coupling."], "caution": "The crystal's structure or ground state is in some doubt; see the notes after the results.", "structure": {"cell": {"a": 7.378, "b": 8.618, "c": 7.504}, "sites": [["Au", "4a", 0, 0, 0], ["I", "4c", 0.1927, 0.25, 0.0929], ["Cl", "8d", 0.0551, 0.0468, 0.7037]], "relaxed_in": "r²SCAN+rVV10", "starting_structure": "a calculated one from the Alexandria database"}, "values": {"mean_charges_e": {"Au": 0.51, "I": 0.27, "Cl": -0.39}, "mean_basin_volumes_Å3": {"Au": 24.1, "I": 35.8, "Cl": 28.6}}, "ground_state": {"method": "r²SCAN+rVV10", "program": "our DFT code", "energy_above_hull_meV_per_atom": 32, "magnetic_order": "none"}, "notes_on_the_results": {"notes": ["The remaining notes are on the crystal's structure and ground state.", "The crystal lies 32 meV per atom above another structure of this formula, one from our own calculations in space group C2/m.", "In our tests on compounds of Rh, Ir, Pd, Pt or Au with oxygen or a halogen, so narrow a gap in r²SCAN+rVV10 was typically 45 to 65% narrower than HSE06's, which may itself be too wide."]}, "run_times": {"this_property": ["Our DFT code, r²SCAN+rVV10 single point with Bader charges (16 atoms, 96 k-points): 9 s on 16 vCPUs (AMD EPYC)."]}}